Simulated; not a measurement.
{"formula": "Ta4Ir5", "space_group": "I4/mmm", "property": "Mössbauer parameters", "of": {"nucleus": "193Ir"}, "method": {"name": "r²SCAN", "program": "dft", "known_error": "These runs use's own PAW data, which differ from the ground state's."}, "notes": ["Spin–orbit coupling is left out, which can move the gradients at and beside Ta and Ir. In our tests it moved some heavy elements' by next to nothing, and Bi's in Bi₂Se₃ by over half."], "structure": {"cell": {"a": 8.499, "c": 3.929}, "sites": [["Ta", "8i", 0.3146, 0, 0], ["Ir", "2a", 0, 0, 0], ["Ir", "8h", 0.3351, 0.3351, 0]], "relaxed_in": "r²SCAN", "starting_structure": "a calculated one from the Alexandria database"}, "values": {"sites": {"Ir1": {"isomer_shift_mm_per_s": 0.65, "quadrupole_splitting_mm_per_s": 0.37, "Vzz_1e21_V_per_m2": 2.37, "asymmetry": 0, "Vzz_axis": "along c"}, "Ir2": {"isomer_shift_mm_per_s": 0.7, "quadrupole_splitting_mm_per_s": -0.41, "Vzz_1e21_V_per_m2": -2.52, "asymmetry": 0.59, "Vzz_axis": "at right angles to c"}}, "mean_isomer_shift_mm_per_s": 0.69}, "ground_state": {"method": "r²SCAN", "program": "dft", "energy_above_hull_meV_per_atom": 34, "magnetic_order": "none"}, "notes_on_the_results": {"notes": ["The parameters are for atoms at rest. Velocities are for the γ ray of 73 keV. The splitting has the sign of eQVzz, for the ground level's tabulated quadrupole moment Q of +751 mb (Stone, IAEA, INDC(NDS)-0833, 2021). A site's number counts its element's sites in the structure's order.", "By Löwdin's projections in the DFT code, Ir1's d orbitals hold 7.94 electrons, and dxy + dx²−y² − (dxz + dyz)/2 − dz² is +0.06, with z along the axis of Vzz; Ir2's d orbitals hold 7.90 electrons, and dxy + dx²−y² − (dxz + dyz)/2 − dz² is −0.03, with z along the axis of Vzz. These counts move charge from anions to cations, so they compare only between sites with like neighbours, and to about 0.03 electron. A positive imbalance makes Vzz more positive, but uneven p orbitals, which aren't counted, often outweigh it.", "The isomer shift is against Ir metal, from the density at the nucleus by a straight line that is fitted to the measured shifts of 7 sites. So few sites make the known error itself unsure, and five of them are complex ions, which we calculated in salts of our own choice."]}, "run_times": {"this_property": ["r²SCAN single point with electric field gradients (9 atoms, 3,000 k-points): 85 s on 4 vCPUs (Intel Xeon).", "r²SCAN single point with electric field gradients on a coarser k-mesh as a check (9 atoms, 1,296 k-points): 2.0 min on 4 vCPUs (Intel Xeon).", "r²SCAN single point (9 atoms, 648 k-points): 18 s on 4 vCPUs (AMD EPYC).", "Together these used 15 vCPU-minutes."]}}